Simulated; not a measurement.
{"formula": "GdInSe2", "space_group": "R-3m", "property": "magnetic ground state among collinear orders", "method": {"name": "r²SCAN+rVV10", "program": "dft", "known_error": "On compounds whose moments are Gd's in our tests, it told rightly whether a magnet has a net moment or is an antiferromagnet in 74 of 88, and gave a net moment to 14 of the 68 antiferromagnets. Its competing phases and elements may have used any of our builds. Put on one zero, their energies agreed within 0.13 meV per atom in nine of ten, but about one magnetic run in fifty ended in another state."}, "notes": ["The moments are spins alone, and a site's is that within a sphere whose radius is about 0.4 of its atom's shortest bond.", "The nearest spins form triangles, whose three spins can't all be opposed. So a non-collinear order, which this search leaves out, may be lower."], "caution": "Some of these results are doubtful; see the notes after them.", "values": {"magnetic_order": "antiferromagnetic", "kind_of_order_is_decided_in_this_method": true, "net_moment_μB_per_formula_unit": 0.0, "site_moments_μB": {"Gd": [7.0, -7.0]}, "list_of_orders": [{"order": "the ground state's order (spins opposed in 2/3 of the Gd–Gd pairs at 4.15 Å, 2/3 at 7.18 Å and 1/3 at 8.04 Å)", "energy_meV_per_magnetic_atom": -3.6}, {"order": "spins opposed in 2/3 of the Gd–Gd pairs at 4.15 Å, 1/3 at 7.18 Å and 1/3 at 8.04 Å", "energy_meV_per_magnetic_atom": -2.9}, {"order": "spins opposed in 2/3 of the Gd–Gd pairs at 4.15 Å, 2/3 at 7.18 Å and 2/3 at 8.04 Å", "energy_meV_per_magnetic_atom": -2.9}, {"order": "spins opposed in none of the Gd–Gd pairs at 4.15 Å, none at 7.18 Å and all at 8.04 Å", "energy_meV_per_magnetic_atom": -1.3}, {"order": "parallel spins", "energy_meV_per_magnetic_atom": 0}]}, "structure": {"cell": {"a": 4.146, "c": 23.002}, "sites": [["Gd", "3a", 0, 0, 0], ["In", "3b", 0, 0, 0.5], ["Se", "6c", 0, 0, 0.2628]], "relaxed_in": "r²SCAN+rVV10", "starting_structure": "a calculated one, made by putting other elements into a structure from the Materials Project or the Crystallography Open Database and relaxing it with the learned potential PET-OMat"}, "ground_state": {"method": "r²SCAN+rVV10", "program": "dft", "energy_above_hull_meV_per_atom": 53}, "notes_on_the_results": {"notes": ["By their coarse meshes of k-points, the list's energies can be several meV off.", "Spins are opposed in 2/3 of the Gd–Gd pairs at 4.15 Å. The spins form alternating (101) layers, 3.5 Å apart.", "This is the lowest state found from five collinear starts. The list's distances and energies, per Gd, are from rougher runs with fewer k-points, on the structure relaxed from parallel spins. With the two compared states relaxed and with the full k-points, this state lies 3.2 meV per Gd below parallel spins.", "At its size, the gap in r²SCAN+rVV10 is typically 20 to 40% too narrow, by our tests, and can be under half the real one."]}}